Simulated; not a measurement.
{"formula": "SrPd2Ag4", "space_group": "I4/mmm", "property": "orbital make-up of the electronic states", "method": {"name": "r²SCAN, with Löwdin's projections of the states", "program": "our DFT code", "known_error": "In our tests on 61 crystals, our DFT code and VASP agreed within 0.05 eV on a centre and 1 point on a share nine times in ten, but another choice of orbitals often changes a share by 10 to 60% of itself, and typically moves a centre by 0.1 eV, or by 0.3 for an early metal's d and 0.7 for a metal's p."}, "notes": ["Our DFT code projects the states on free atoms' orbitals, made orthogonal by Löwdin's method, and our own script averages over energy, so counts and shares are approximate.", "A shell's centre is the mean energy of the middle 80% of its filled states, over all its element's atoms, and its marks are the means around their 10% and 90% points. Its count includes its share of the bonds, so a formally empty shell has one too.", "Energies are from the Fermi level, and states are counted down to −12 eV. A shell may have gaps between its marks, so its centre is a mean and needn't be a level. Weight in a distant band can pull a mark far out, and the centre too.", "Densities of states are of both spins, and are converged to about 5%, except beside narrow peaks and in dips. Those at the Fermi level are averaged over about 0.1 eV, so beside a steep edge they take in its tail.", "The empty d shell of Sr is projected on for the shares, and not for the counts.", "The d shell of Sr is wide enough to take in part of the neighbours' states, so its weight at the Fermi level can be too high."], "caution": "Some of these results are doubtful; see the notes after them.", "values": {"filled_shells": {"Pd 4d": {"electrons_per_atom": 9.5, "centre_eV": -2.17, "lower_mark_eV": -4.3, "upper_mark_eV": -0.9}, "Ag 4d": {"electrons_per_atom": 9.9, "centre_eV": -4.8, "lower_mark_eV": -5.7, "upper_mark_eV": -3.4}}, "states_at_the_fermi_level_per_eV_per_atom": 0.31, "mean_states_per_eV_per_atom_in_ranges_from_the_fermi_level": {"−1.5 to 0 eV": 0.63, "−0.3 to 0 eV": 0.34, "0 to 0.3 eV": 0.25, "0 to 1.5 eV": 0.35}, "shares_at_the_fermi_level_percent": {"Pd 4d": 27, "Sr 4d": 21, "Ag 4d": 7, "the rest": 44}, "states_at_the_fermi_level_per_eV_per_atom_of_its_element": {"Sr 4d": 0.47, "Pd 4d": 0.3, "Ag 4d": 0.04}}, "structure": {"cell": {"a": 7.012, "c": 5.461}, "sites": [["Sr", "2a", 0, 0, 0], ["Pd", "4d", 0, 0.5, 0.25], ["Ag", "8h", 0.3033, 0.3033, 0]], "relaxed_in": "r²SCAN", "starting_structure": "a calculated one from the Alexandria database"}, "ground_state": {"method": "r²SCAN", "program": "our DFT code", "energy_above_hull_meV_per_atom": 60, "magnetic_order": "none"}, "notes_on_the_results": {"notes": ["Within 1.5 eV of the Fermi level the density of states, per eV and atom and averaged over about 0.1 eV, is highest (1.13) at the lower end of that range. Within 1.5 eV of the Fermi level it is lowest (0.22) at +0.25 eV.", "The rest of the states lies in shells that aren't named, such as most elements' outer s, or in no orbital, as between the atoms. At the Fermi level it is so large that the named shells are a poor description. Most metals' empty p shells aren't projected on, so their neighbours' counts and shares take in part of that weight."]}, "run_times": {"this_property": ["Our DFT code, r²SCAN single point with density of states, 2 runs (7 atoms, 8×8×8 k-mesh, 15×15×15 k-mesh for the density of states): 16 to 17 s each on 16 vCPUs (AMD EPYC).", "Of these, the runs added for the analysis of the shells (methods run: r²SCAN) used 4.3 vCPU-minutes.", "Of these, the runs added for the analysis of the Fermi level (methods run: r²SCAN) used 4.5 vCPU-minutes.", "A calculation may also rest on runs that weren't added for it."]}}